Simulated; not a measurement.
{"formula": "SrMoO3", "space_group": "Ibam", "property": "effective masses", "method": {"name": "r²SCAN+U without spin–orbit coupling or phonons, as the bare bands' conductivity masses, averaged over each edge's carriers at 300 K", "program": "The DFT code and BoltzTraP2 26.3.1", "known_error": "We have no test on magnets, whose masses depend strongly on the functional and the U."}, "notes": ["A carrier's mass is the harmonic mean over directions.", "The distance to the next band is the least at one k-point, among the states within 0.1 eV of the edge.", "The moments are held in their order, which a real crystal may have lost at 300 K. Another order, even of nearly the same energy, can halve or double a heavy mass.", "Values are capped at 50 mₑ. A heavier mass is only rough, and the interpolation's noise can make it far too light.", "These masses can depend strongly on the U, and with the same U two codes differed by a quarter in one of our tests. Real carriers in such a crystal may hop as small polarons, which are left out.", "The remaining notes are on the crystal's structure and ground state.", "The gap in r²SCAN+U may be too narrow, but a U on Mo or W can also open a gap in a crystal that is really a metal.", "r²SCAN+U can choose the wrong magnetic order, or give one to a crystal that really has none.", "With a U, an order of the d orbitals can distort a crystal far more than it really does."], "values": {"electron_mass_mₑ": 1.4, "electron_masses_by_direction_mₑ": {"along c": 0.52, "along b": 10, "along a": 11}, "electron_density_of_states_mass_mₑ": 7.0, "effective_density_of_conduction_states_at_300_K_per_cm3": 4.6e+20, "distance_to_the_next_conduction_band_of_its_spin_eV": 0.0, "hole_mass_mₑ": 2.8, "hole_masses_by_direction_mₑ": {"along a": 1.8, "along b": 1.9, "along c": "over 50"}, "hole_density_of_states_mass_mₑ": 5.7, "effective_density_of_valence_states_at_300_K_per_cm3": 3.4e+20, "distance_to_the_next_valence_band_of_its_spin_eV": 0.0}, "structure": {"cell": {"a": 5.675, "b": 5.718, "c": 7.932}, "sites": [["Sr", "4a", 0, 0, 0.25], ["Mo", "4d", 0.5, 0, 0], ["O", "4b", 0.5, 0, 0.25], ["O", "8j", 0.2133, 0.2048, 0]], "relaxed_in": "r²SCAN+U (U = 2.7 eV on Mo)", "starting_structure": "a calculated one from the Materials Project"}, "ground_state": {"method": "r²SCAN+U", "program": "dft", "energy_above_hull_meV_per_atom": 0, "magnetic_order": "antiferromagnetic"}, "notes_on_the_results": {"notes": ["Two bands of one spin meet at the conduction bottom, to within 5 meV.", "Holes: 1.83 mₑ along a, 1.94 along b and 240 along c, with a harmonic mean of 2.82. Their density-of-states mass, with all bands and valleys, is 5.71 mₑ. At the edge's own wavevector, the next band of its spin lies 0.03 eV lower. Among the states within 0.1 eV of the edge, that vertical distance falls to zero.", "The magnetic cell is twice as large as the crystal's primitive cell. That folds the bands, so the next band can be the same one, brought from another wavevector.", "The remaining notes are on the crystal's structure and ground state.", "The crystal's structure is within 0.1 Å of space group I4/mcm.", "The crystal's relaxation began in space group I4/mcm with 10 atoms in the primitive cell, and didn't keep that symmetry."]}, "run_times": {"this_property": ["r²SCAN+U single point with band energies, 7 runs (20 atoms, 150 k-points, spin-polarised): from 9 s (bands at 2 k-points) to 46 s (bands at 320 k-points) on 16 vCPUs, summing to 3.2 min.", "BoltzTraP2, band interpolation and Boltzmann transport (20 atoms, 12 bands, 779 irreducible k-points): 27 s on 4 vCPUs (AMD EPYC).", "Together these used 54 vCPU-minutes."]}}